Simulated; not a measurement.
{"formula": "Ti2Ta4Nb", "space_group": "P-1", "property": "orbital make-up of the electronic states", "method": {"name": "r²SCAN, with Löwdin's projections of the states", "program": "our DFT code", "known_error": "In our tests on 61 crystals, our DFT code and VASP agreed within 0.05 eV on a centre and 1 point on a share nine times in ten, but another choice of orbitals often changes a share by 10 to 60% of itself, and typically moves a centre by 0.1 eV, or by 0.3 for an early metal's d and 0.7 for a metal's p."}, "notes": ["Our DFT code projects the states on free atoms' orbitals, made orthogonal by Löwdin's method, and our own script averages over energy, so counts and shares are approximate.", "A shell's centre is the mean energy of the middle 80% of its filled states, over all its element's atoms, and its marks are the means around their 10% and 90% points. Its count includes its share of the bonds, so a formally empty shell has one too.", "Energies are from the Fermi level, and states are counted down to −17 eV. A shell may have gaps between its marks, so its centre is a mean and needn't be a level. Weight in a distant band can pull a mark far out, and the centre too.", "Densities of states are of both spins, and are converged to about 5%, except beside narrow peaks and in dips. Those at the Fermi level are averaged over about 0.1 eV, so beside a steep edge they take in its tail.", "The rest of the states lies in shells that aren't named, such as most elements' outer s, or in no orbital, as between the atoms. Most metals' empty p shells aren't projected on, so their neighbours' counts and shares take in part of that weight.", "These states are calculated without spin–orbit coupling, which would split Ta 5d."], "values": {"filled_shells": {"Ti 3d": {"electrons_per_atom": 2.8, "centre_eV": -1.26, "lower_mark_eV": -3.1, "upper_mark_eV": -0.2}, "Ta 5d": {"electrons_per_atom": 4.1, "centre_eV": -1.71, "lower_mark_eV": -3.5, "upper_mark_eV": -0.4}, "Nb 4d": {"electrons_per_atom": 4.4, "centre_eV": -1.66, "lower_mark_eV": -3.5, "upper_mark_eV": -0.4}}, "states_at_the_fermi_level_per_eV_per_atom": 1.29, "mean_states_per_eV_per_atom_in_ranges_from_the_fermi_level": {"−1.5 to 0 eV": 1.52, "−0.3 to 0 eV": 1.39, "0 to 0.3 eV": 1.2, "0 to 1.5 eV": 0.81}, "shares_at_the_fermi_level_percent": {"Ta 5d": 41, "Ti 3d": 32, "Nb 4d": 12, "the rest": 16}, "states_at_the_fermi_level_per_eV_per_atom_of_its_element": {"Ti 3d": 1.45, "Ta 5d": 0.92, "Nb 4d": 1.05}}, "structure": {"cell": {"a": 2.85, "b": 7.133, "c": 7.194, "alpha": 118.89, "beta": 97.57, "gamma": 96.03}, "sites": [["Ti", "2i", 0.5014, 0.7199, 0.5707], ["Ta", "2i", 0.1396, 0.5711, 0.8543], ["Ta", "2i", 0.2561, 0.1388, 0.7162], ["Nb", "1a", 0, 0, 0]], "relaxed_in": "r²SCAN", "starting_structure": "a calculated one from the Alexandria database"}, "ground_state": {"method": "r²SCAN", "program": "our DFT code", "energy_above_hull_meV_per_atom": 44, "magnetic_order": "none"}, "notes_on_the_results": {"notes": ["Within 1.5 eV of the Fermi level the density of states, per eV and atom and averaged over about 0.1 eV, is highest (1.79) at −1.40 eV. It stays above half of that from −1.63 to +0.72 eV, which reaches beyond those 1.5 eV. Within 1.5 eV of the Fermi level it is lowest (0.37) at +1.20 eV."]}, "run_times": {"this_property": ["Our DFT code, r²SCAN single point with density of states (7 atoms, 468 k-points, 2,904-point k-mesh for the density of states): 59 s on 16 vCPUs (AMD EPYC)."]}}